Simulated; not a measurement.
{"formula": "CaZnGa", "space_group": "P6_3/mmc", "property": "optical response and colour of a metal", "method": {"name": "r²SCAN", "program": "dft", "known_error": "In our tests on 21 metals, its reflectance near 633 nm missed the measured one by 4 percentage points in the median, but by 19 to 28 in copper, TiN and AuAl₂, and in an earlier test by 38 in VN."}, "notes": ["The spectrum is that of independent particles, without local fields or spin–orbit coupling. The free electrons' damping isn't calculated, but taken as 0.1 eV. The transitions between bands are smeared by 0.1 eV, and their lifetimes, which would smooth peaks and dips, are left out.", "A reflectance is a flat surface's at normal incidence, and the colour is that of its mirror reflection in daylight. They and ε are means over polarisations. The film is free-standing and has that mean ε, and the sunlight is AM1.5G. The sphere is far smaller than the wavelength, and a value for a range is a mean over photon energy.", "The lowest plasmon is taken as the first energy at which ε₁ rises through zero with an ε₂ under 2, or under 5 if that zero is sharp. The strongest peak of energy loss can lie far higher. Over 8 eV ε₁ often grazes zero, so the plasmon can be many eV wide, and another zero could have counted. Its energy hasn't been tested against measurement."], "caution": "The crystal's structure or ground state is in some doubt; see the notes after the results.", "values": {"unscreened_plasma_energy_of_free_electrons_eV": 4.62, "least_unscreened_plasma_energy_over_polarisations_eV": 3.76, "polarisation_of_plasmon_and_onset": "along c", "lowest_plasmon_eV": 12.36, "interband_onset_eV": null, "reflectance_percent": {"450 nm": 48, "550 nm": 63, "633 nm": 71, "650 nm": 71}, "permittivity_at_633_nm": {"ε1": -8.9, "ε2": 22}, "interband_ε2": {"0.5 eV": 33, "0.75 eV": 46, "1 eV": 27, "1.25 eV": 16, "1.5 eV": 22, "2 eV": 20, "3 eV": 7.3, "5 eV": 5.1}, "plasmonic_quality_−ε1/ε2_at_633_nm": 0.41, "colour_CIELAB": {"L*": 84, "a*": 0, "b*": 14, "C*": 14}, "sunlight_absorbed_by_an_opaque_piece_percent": 36, "daylight_through_a_10_nm_film_percent": 28, "width_of_hyperbolic_range_eV": 0.0, "absorption_of_a_small_sphere_in_water_um2_per_um3": {"400 to 700 nm": 27, "700 to 1350 nm": 3.7}, "mean_interband_ε2_from_800_to_2500_nm": 30}, "structure": {"cell": {"a": 4.464, "c": 14.681}, "sites": [["Ca", "2a", 0, 0, 0], ["Ca", "2b", 0, 0, 0.25], ["Zn", "4f", "1/3", "2/3", 0.1233], ["Ga", "4f", "1/3", "2/3", 0.6301]], "relaxed_in": "r²SCAN", "starting_structure": "a calculated one from the Open Quantum Materials Database"}, "ground_state": {"method": "r²SCAN", "program": "dft", "energy_above_hull_meV_per_atom": 18, "magnetic_order": "none"}, "notes_on_the_results": {"notes": ["The free electrons' plasma energy is 4.62 eV (3.8 across c and 6.0 along c). The plasmon is given for light polarised along c, where the crystal conducts best. That polarisation's ε₁ first rises through zero at 2.92 eV, but with an ε₂ of 5.7 that is too damped to count as a plasmon. The lowest zero that is sharp, or has little loss, is the plasmon at 12.36 eV.", "Up to 8 eV, the mean ε₂ of the transitions between bands has local peaks of 56 at 0.7 eV, 24 at 1.8 eV and 11 at 3.8 eV. For light polarised along c, the ε₂ of the transitions between bands is already over 1 at 0.3 eV, the lowest energy that is looked at, so no onset is given. A clear window, in which it stays under 1 just above the plasmon, is looked for only where the plasmon lies under 5 eV.", "At 633 nm, by axis, ε is −8.9 + 31i across c and −9.0 + 3.5i along c. Depending on the polarisation, it reflects 66% across c and 81% along c, a contrast of 15 points.", "Between 0.5 and 5 eV, a small sphere of it in water absorbs with its most prominent peak at 3.24 eV, where its cross-section for each volume is 39 μm² per μm³ and ε is −0.37 + 7.2i. By 5 eV that cross-section has risen further, to 89. The sphere's plasmon needs ε₁ near −3.5 and a small ε₂.", "From 0.81 eV to 1.81 eV, ε₁ is negative for one polarisation and positive for another, and that is the widest of several such stretches. But to count as hyperbolic it has to be larger in size than ε₂ in both, and no such range is 0.05 eV wide. Within that stretch it comes nearest at 1.32 eV, where ε is 14 + 23i across c and −31 + 9.4i along c.", "The remaining notes are on the crystal's structure and ground state.", "The crystal lies 18 meV per atom above another structure of this formula, one from our own calculations in space group Imm2."]}, "run_times": {"this_property": ["r²SCAN single point with independent-particle optics (12 atoms, 300 k-points, 164 bands, k·p interpolation between the k-points): 2.1 min on 4 vCPUs (Intel Xeon)."]}}